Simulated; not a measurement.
{"fragment": "H", "formula": "H", "covered_by": "Cl*, 6 in the cell, or 5.6 a nm²", "face": "RuAl(100)", "about": "Part of a network of reactions for the thermal atomic layer deposition of RuAl on itself. The slab was cut from the crystal at rev-vdW-DF2's lattice (a = 2.993 Å), and is 8.8 Å thick, with its lowest 57% of atoms held and Al outermost. In rev-vdW-DF2 it had the lowest surface energy of 8 endings of 5 low-index faces that aren't polar, each in its smallest cell, at chemical potentials midway between those of the film's equilibria with its two neighbouring solids. In rev-vdW-DF2's tests of this slab with Cl, CO and an adatom, a finer k-mesh than the energies' moved an energy of adsorption by up to 0.02 eV (0.9%), a wider cell (where the site was the same) by 0.02 eV (0.9%), and more held layers by 0.02 eV (1.2%), where the percentages are of those energies' mean size.", "method": "Plane-wave PAW DFT in our DFT code. rev-vdW-DF2 made the structures and vibrations, from starts that learned potentials proposed, and r²SCAN+rVV10, optB88-vdW and RPBE are single points on those structures. optB88-vdW is close kin to rev-vdW-DF2, so their agreement shows little. RPBE has no dispersion, so it binds large fragments too weakly, to the slab and to each other. A star marks what is adsorbed. Energies are electronic, with no zero-point energy unless they say so. PET-MAD ran with D3 dispersion. The slab is Al48Ru36, with its lowest 48 atoms held, in a cell of 1.07 nm² by 25 Å, with a dipole correction. Its k-mesh is 2×2 shifted for structures and 3×3 for energies, which are extrapolated from a Gaussian smearing of 0.2 eV. Each energy had a search for lower electronic states. rev-vdW-DF2's also tested for a magnet, and the other methods have spin only where it found one. In a bond or a structure the slab's atoms are marked (s) and the layer's (l), and z is from the slab's highest atom under the layer alone. Atoms count as bonded within 1.22 times the sum of their covalent radii plus 0.1 Å, and hollows of different stacking aren't told apart. Wavenumbers are with the slab held still, so by the reduced mass the stretch of a bond to one of its atoms is too low, by up to about half where that atom is much the lighter. The layer is held still too, so the stretch of a heavy atom's bond to one of its light atoms can be several times too low. The layer's copies are spectators, and whatever the equation names is added to them. Every structure has that same count, which stay whole on the slab but are arranged anew, and its energy is taken against the layer alone, as its own search arranged it, which needn't be the lowest way. What is added can squeeze the spectators into the rest of a small cell, which can cost more than on a wide face at this coverage. Only a metal atom that is added, bare or in a complex, may bond to spectators, and not if one of its ligands is their like. Any other bond to one counts as another species, and so as another step. Whether such a layer would form, or last at a process's temperature, isn't tested here.", "the_layer_alone_in_rev-vdW-DF2": {"copies_by_their_bonds": {"Cl to 1 Al": 3, "Cl to 2 Al": 3}}, "known_errors": ["Against 9 binding energies of H, O and small molecules on Ru, Rh and Ir, derived from measurements, the mean absolute error was 0.33 eV (29% of the mean size) in rev-vdW-DF2, 0.49 (43%) in r²SCAN+rVV10, 0.33 (29%) in optB88-vdW and 0.29 (25%) in RPBE. In rev-vdW-DF2, all of them were too strong. RPBE's error is mostly that of NH₃ and two alkanes, which it binds too weakly or not at all. In rev-vdW-DF2, 7 differences between them of over 0.2 eV (0.61 on average) were 25% off, and 100% had the right sign. So rev-vdW-DF2 missed our pass mark (0.2 eV and 25%, with differences under 50% off and 85% right in sign). Trends between faces are barely tested. No measured case had a halogen, a precursor or a large ligand, or was on Mo or a compound.", "That check is of clean faces. Among spectators only two values were checked, water's binding among O on Ru and CO's barrier to burning among O on Rh (with 0.44 of a layer, against the measured 0.5), and the mean absolute error was 0.18 eV (20% of the mean size) in rev-vdW-DF2, 0.33 (37%) in r²SCAN+rVV10, 0.18 (21%) in optB88-vdW and 0.27 (30%) in RPBE. These are too few for a pass.", "A lower arrangement may exist. A fragment that is no step's reactant has seldom had such a start.", "Of 161 random states and tops on covered faces, a search twice as long from another seed found one lower by over 0.1 eV for 29 (18%), by 1.12 eV at most, and only a higher one for 25. It found one for 1 of the 2 that had none.", "In 14 random cases with no spin in the narrower cells, VASP's r²SCAN+rVV10 gave the saddles' heights over their two ends within 0.008 eV of this program's on average (1.0% of their mean size), and 0.04 eV at worst."], "search": "The learned potential PET-MAD relaxed 68 starts, and then 32 changes to the lowest. One more had DFT's state on the clean face, held while the spectators settled. Some were set aside, as it bonded to a spectator (4 starts). Another learned potential relaxed the lowest again. DFT relaxed 5 of the proposed structures.", "reaction": "0.5 H2(g) → H*", "its_energy_eV": {"covered": {"rev-vdW-DF2": -0.34, "r²SCAN+rVV10": -0.5, "optB88-vdW": -0.29, "RPBE": -0.19, "range": "0.31 eV, 94% of their mean size (0.21 eV without RPBE)", "signs": "agree"}, "clean": {"rev-vdW-DF2": -0.19, "r²SCAN+rVV10": -0.1, "optB88-vdW": -0.25, "RPBE": -0.16}}, "rise_from_the_clean_face_eV": {"rev-vdW-DF2": -0.15, "r²SCAN+rVV10": -0.4, "optB88-vdW": -0.04, "RPBE": -0.03, "range": "0.37 eV, 239% of their mean size (0.36 eV without RPBE)", "signs": "too near zero to tell"}, "in_rev-vdW-DF2": {"bonded": "H to 1 Ru", "bonded_on_the_clean_face": "H to 1 Al", "bonds_to_the_slab_Å": {"H1–Ru(s)": [1.65]}, "bader_charge_e": -0.32, "work_function_eV": {"the_layer_alone": 5.76, "with_it": 5.71}, "wavenumbers_cm-1": "393 588 1818", "to_the_nearest_spectators_Å": ["H1–Cl(l) 2.98", "H1–Cl(l) 2.98", "H1–Cl(l) 3.68"], "structure_Å": "H1 0.00 0.00 0.38; Ru(s) 0.00 0.01 -1.27; Cl(l) -2.33 -0.65 2.13; Cl(l) 2.31 0.62 2.15; Cl(l) 1.63 -2.98 1.82"}, "run_times": ["a search for a fragment's layers with the learned potential PET-MAD (104 atoms): 2,814 s on 16 vCPUs (AMD EPYC).", "anneals by molecular dynamics, and relaxations with a learned potential, and not DFT (90 atoms): 114 s on one shared H100.", "relaxations with a learned potential, and not DFT, 2 runs (90 to 91 atoms): 1 to 2 s each on one shared H100.", "rev-vdW-DF2 relaxation of a slab in our DFT code, 10 runs (90 to 91 atoms): 56 to 149 s each on 16 vCPUs (AMD EPYC, Intel Xeon).", "rev-vdW-DF2 single point on a slab in our DFT code, with a search for lower electronic states, 3 runs (90 to 91 atoms): 25 to 665 s each on 16 vCPUs (AMD EPYC, Intel Xeon).", "a search for a fragment's poses with the learned potential PET-MAD (85 atoms): 38 s on 16 vCPUs (AMD EPYC).", "a search for a fragment's poses among spectators with the learned potential PET-MAD (91 atoms): 176 s on 16 vCPUs (Intel Xeon).", "a search for spectators' places around a held fragment with the learned potential PET-MAD (91 atoms): 78 s on 16 vCPUs (AMD EPYC).", "r²SCAN+rVV10 single point on a slab in our DFT code, with a search for lower electronic states, 2 runs (90 to 91 atoms): 163 to 226 s each on 16 vCPUs (AMD EPYC).", "optB88-vdW single point on a slab in our DFT code, with a search for lower electronic states, 2 runs (90 to 91 atoms): 56 to 106 s each on 16 vCPUs (AMD EPYC, Intel Xeon).", "RPBE single point on a slab in our DFT code, with a search for lower electronic states, 2 runs (90 to 91 atoms): 41 to 48 s each on 16 vCPUs (AMD EPYC, Intel Xeon).", "rev-vdW-DF2 force constants of an adsorbate by finite differences in our DFT code (91 atoms): 164 s on 16 vCPUs (Intel Xeon)."]}